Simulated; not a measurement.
{"formula": "SrSiO3", "space_group": "P-1", "property": "orbital make-up of the electronic states", "method": {"name": "r²SCAN, with Löwdin's projections of the states", "program": "our DFT code", "known_error": "In our tests on 61 crystals, our DFT code and VASP agreed within 0.05 eV on a centre and 1 point on a share nine times in ten, but another choice of orbitals often changes a share by 10 to 60% of itself, and typically moves a centre by 0.1 eV, or by 0.3 for an early metal's d and 0.7 for a metal's p."}, "notes": ["Our DFT code projects the states on free atoms' orbitals, made orthogonal by Löwdin's method, and our own script averages over energy, so counts and shares are approximate.", "A shell's centre is the mean energy of the middle 80% of its filled states, over all its element's atoms, and its marks are the means around their 10% and 90% points. Its count includes its share of the bonds, so a formally empty shell has one too.", "What a shell has below the lowest energy that is counted, as in the 2s bands of N, O and F, is left out, so its count can be short.", "Energies are from the valence-band top, and states are counted down to −12 eV. A shell may have gaps between its marks, so its centre is a mean and needn't be a level. Weight in a distant band can pull a mark far out, and the centre too.", "The shares of the highest filled and the lowest empty state are means over any states that are degenerate with them. Those within 0.3 eV can differ, since a flatter band nearby can outweigh that state.", "The empty d shell of Sr is projected on for the shares, and not for the counts.", "The d shell of Sr is wide enough to take in part of the neighbours' states, so its weight in the filled states can be too high.", "The remaining notes are on the crystal's structure and ground state.", "A real form can lie above another if it is made at high pressure or temperature. DFT can also misrank two forms, as r²SCAN puts rutile above anatase, and hcp Co above bcc.", "The gap in r²SCAN is typically 20 to 30% too narrow, by our tests."], "caution": "Some of these results are doubtful; see the notes after them.", "values": {"filled_shells": {"Si 3p": {"electrons_per_atom": 0.9, "centre_eV": -3.92, "lower_mark_eV": -6.4, "upper_mark_eV": -1.6}, "O 2p": {"electrons_per_atom": 5.2, "centre_eV": -2.13, "lower_mark_eV": -5.3, "upper_mark_eV": -0.5}}, "shares_within_0.3_eV_of_the_valence_band_top_percent": {"O 2p": 95, "Sr 4d": 2, "the rest": 2}, "shares_within_0.3_eV_of_the_conduction_band_bottom_percent": {"Sr 4d": 9, "O 2p": 3, "Si 3p": 1, "the rest": 87}, "shares_of_the_highest_filled_state_percent": {"O 2p": 96, "Sr 4d": 1, "the rest": 2}, "shares_of_the_lowest_empty_state_percent": {"Sr 4d": 7, "Si 3p": 1, "O 2p": 1, "the rest": 91}}, "structure": {"cell": {"a": 6.944, "b": 6.957, "c": 9.706, "alpha": 69.55, "beta": 83.26, "gamma": 75.48}, "sites": [["Sr", "2i", 0.0788, 0.4124, 0.3374], ["Sr", "2i", 0.2401, 0.2511, 0.9976], ["Sr", "2i", 0.4129, 0.7704, 0.3489], ["Si", "2i", 0.0444, 0.018, 0.7045], ["Si", "2i", 0.2692, 0.7698, 0.9787], ["Si", "2i", 0.3849, 0.6636, 0.7071], ["O", "2i", 0.032, 0.7413, 0.3943], ["O", "2i", 0.1336, 0.6035, 0.0555], ["O", "2i", 0.1364, 0.1009, 0.2611], ["O", "2i", 0.1372, 0.9938, 0.8621], ["O", "2i", 0.2342, 0.894, 0.6222], ["O", "2i", 0.2732, 0.4757, 0.7377], ["O", "2i", 0.3823, 0.8372, 0.0824], ["O", "2i", 0.4254, 0.3718, 0.4003], ["O", "2i", 0.4403, 0.6866, 0.8613]], "relaxed_in": "r²SCAN", "starting_structure": "a calculated one from the Materials Project"}, "ground_state": {"method": "r²SCAN", "program": "our DFT code", "energy_above_hull_meV_per_atom": 16, "magnetic_order": "none"}, "notes_on_the_results": {"notes": ["The rest of the states lies in shells that aren't named, such as most elements' outer s, or in no orbital, as between the atoms. At the conduction-band bottom it is so large that the named shells are a poor description. Most metals' empty p shells aren't projected on, so their neighbours' counts and shares take in part of that weight.", "The remaining notes are on the crystal's structure and ground state.", "The crystal lies 16 meV per atom above another structure of this formula, a measured one (COD 2006166) in space group C2/c."]}, "run_times": {"this_property": ["Our DFT code, r²SCAN single point with density of states, 2 runs (30 atoms, 48 k-points, 486-point k-mesh for the density of states): 57 to 72 s each on 16 vCPUs (AMD EPYC).", "Of these, the runs added for the analysis of the shells used 19 vCPU-minutes.", "Of these, the runs added for the analysis of the band edges used 15 vCPU-minutes."]}}